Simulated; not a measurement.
{"formula": "NaAu2", "space_group": "Fd-3m", "property": "surface energy and work function", "of": {"face": "(1 1 1)", "terminations": ["Au, with Na at 0.57 Å beneath it as cut", "Na, with 3 Au at 1.70 Å beneath it as cut"]}, "method": {"name": "r²SCAN on a slab", "program": "dft", "known_error": "In our r²SCAN tests, work functions were 0.2 eV too low on average and up to 0.7 (37 faces of 16 crystals), and five elements' mean surface energies within 21% of measurement; compounds' are untested."}, "notes": ["The surface stress is rough: in our test on one face of a metal, it went from 0.8 to 1.9 N/m with the mesh and the thickness.", "The cut breaks 33.8 Na–Au (3.25 Å), 11.3 Au–Au (2.77 Å) and 11.3 Na–Na (3.40 Å) bonds per nm², for the two new faces together.", "The slab's two sides differ, so its energy and stress are their means, and any pair of numbers is in the order of the terminations.", "The slab is bare and stoichiometric. A learned potential (PET-OMat) chose its cut and starting positions, from which r²SCAN relaxed it, with its middle held. A reconstruction may have been missed, and no other thickness was tried.", "The values leave out spin–orbit coupling."], "caution": "The crystal's structure or ground state is in some doubt; see the notes after the results.", "values": {"mean_surface_energy_J_per_m2": 0.77, "work_function_eV": [4.06, 2.46], "mean_tensile_surface_stress_averaged_over_directions_N_per_m": 0.9, "outer_atoms_move_out_from_slab_middle_A": [{"Au": -0.01}, {"Na": -0.29}]}, "structure": {"origin_choice": 2, "cell": {"a": 7.846}, "sites": [["Na", "8a", 0.125, 0.125, 0.125], ["Au", "16d", 0.5, 0.5, 0.5]], "relaxed_in": "r²SCAN", "starting_structure": "a measured one from the Crystallography Open Database", "slab": {"atoms": 18, "thickness_A": 13.6, "surface_cell": {"a": 5.55, "b": 5.55, "gamma": 120.0}}}, "ground_state": {"method": "r²SCAN", "program": "dft", "energy_above_hull_meV_per_atom": 0, "magnetic_order": "none"}, "notes_on_the_results": {"notes": ["Another cut of this face gives 0.76 J/m².", "The remaining notes are on the crystal's structure and ground state.", "Learned potentials relaxed some other structures of this formula and put them higher, and DFT didn't calculate them, so one may still be lower."]}, "run_times": {"this_property": ["The learned potential PET-OMat, first guess at the structure, which DFT may not use (6 atoms): 7 s on 4 vCPUs (Intel Xeon).", "The learned potential PET-OMat, screening and relaxations of candidate slabs, 3 runs (at most 112 atoms): from 35 s (1 face) to 1.8 min (7 faces) on 16 vCPUs, summing to 3.0 min.", "r²SCAN relaxation in a fixed cell, 7 runs (cell with vacuum, 4 steps): from 18 s (24 atoms, 49 k-points) to 90 s (36 atoms, 28 k-points) on 16 vCPUs, summing to 6.0 min.", "r²SCAN single point, 10 runs: from 8 s (18 atoms, 100 k-points, cell with vacuum) to 2.7 min (48 atoms, 49 k-points, cell with vacuum) on 16 vCPUs, summing to 12 min.", "r²SCAN single point, 3 runs (6 atoms): from 59 s (1,500 k-points) to 1.8 min (1,680 k-points) on 4 vCPUs (Intel Xeon), summing to 3.9 min.", "Together these used 5.9 vCPU-hours.", "These runs were for 7 cuts of its faces together."]}}